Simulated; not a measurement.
{"formula": "BaAl2Te2Se2", "space_group": "Cccm", "property": "dielectric response", "method": {"name": "r²SCAN perturbation theory for the field, and r²SCAN+rVV10 finite displacements for the vibrations, at 0 K", "program": "dft", "known_error": "In our tests against measurements, in r²SCAN, electronic permittivities of main-group and closed-shell compounds were typically 4% too high (65 crystals), and static ones under 20 were 4% off (85, mostly measured at room temperature)."}, "notes": ["The indices and the reflectance, at normal incidence, hold well below the gap and above the vibrations, and the polarisability is by Clausius and Mossotti's relation. A single permittivity is a mean over directions, and the single index and the reflectance follow from the mean electronic permittivity. The principal indices are listed lowest first, and the birefringence is their spread.", "Tensors have x along a and y in the plane of a and b, and a Born tensor is that of the atom at its site's listed position, with a row for each direction of the field.", "The listed frequencies are harmonic, at Γ and transverse, with each degenerate set given once. Stability away from Γ wasn't calculated.", "The values leave out spin–orbit coupling.", "The remaining notes are on the crystal's structure and ground state.", "The gap in r²SCAN+rVV10 is typically 20 to 30% too narrow, by our tests."], "structure": {"cell": {"a": 6.497, "b": 11.754, "c": 11.789}, "sites": [["Ba", "4a", 0, 0, 0.25], ["Al", "8l", 0.0164, 0.2536, 0], ["Te", "8l", 0.2481, 0.9182, 0], ["Se", "8k", 0.25, 0.25, 0.1581]], "relaxed_in": "r²SCAN+rVV10", "starting_structure": "a calculated one, made by putting other elements into a structure from the Materials Project or the Crystallography Open Database and relaxing it with the learned potential PET-OMat"}, "values": {"static_permittivity": 9.13, "electronic_permittivity": 5.45, "ionic_permittivity": 3.68, "refractive_index": 2.33, "principal_refractive_indices": [2.18, 2.365, 2.451], "birefringence": 0.271, "reflectance_below_the_gap": 0.16, "electronic_polarisability_Å3_per_formula_unit": 32.1, "static_permittivity_tensor": [[10.3, 0, 0], [0, 9.94, 0], [0, 0, 7.11]], "electronic_permittivity_tensor": [[6.01, 0, 0], [0, 5.59, 0], [0, 0, 4.75]], "born_charges_e": [{"site": "Ba", "mean": 2.65, "tensor": [[1.95, 0, 0], [0, 2.79, 0], [0, 0, 3.22]]}, {"site": "Al", "mean": 2.36, "tensor": [[3.33, -0.26, 0], [0.01, 2.16, 0], [0, 0, 1.57]]}, {"site": "Te", "mean": -1.71, "tensor": [[-1.87, 0.3, 0], [0.24, -1.93, 0], [0, 0, -1.31]]}, {"site": "Se", "mean": -1.98, "tensor": [[-2.44, -0.36, 0], [-0.35, -1.62, 0], [0, 0, -1.87]]}], "infrared_active_frequencies_cm-1": [34, 41, 66, 70, 85, 110, 111, 123, 150, 154, 301, 302, 327, 328, 364], "permittivity_that_each_adds": [0.26, 0.06, 0.37, 0.8, 0.22, 0.26, 0.05, 0.41, 0.0, 0.02, 0.17, 0.42, 0.15, 0.34, 0.15], "other_optical_frequencies_cm-1": [26, 49, 63, 72, 78, 88, 93, 94, 96, 98, 104, 111, 114, 135, 139, 190, 191, 263, 263, 292, 293, 383, 397, 404], "highest_polar_longitudinal_frequency_cm-1": 381}, "ground_state": {"method": "r²SCAN+rVV10", "program": "dft", "energy_above_hull_meV_per_atom": 25, "magnetic_order": "none"}, "notes_on_the_results": {"notes": ["Of the 3.68 that the ions add to the mean permittivity, 0.80 comes from the vibration at 70 cm⁻¹ (kinetic energy 69% Ba and 23% Te), 0.42 from that at 302 cm⁻¹ (86% Al) and 0.41 from that at 123 cm⁻¹ (52% Ba and 45% Te). The lowest vibration that adds 0.1 or more is at 34 cm⁻¹ (63% Te, 22% Se and 11% Al), and adds 0.26. The polar vibrations' mean frequency, weighted by what each adds and taken over inverse squares, is 78 cm⁻¹.", "The lowest optical vibration's kinetic energy is 64% Ba and 30% Te, and the highest one's 91% Al.", "The structure's symmetry forbids piezoelectricity."]}, "run_times": {"this_property": ["r²SCAN+rVV10 finite-difference Γ-point phonons with their ground state (14 atoms, 48 k-points): 79 s on 16 vCPUs (AMD EPYC).", "r²SCAN DFPT permittivity and Born charges with their ground state (14 atoms, 48 k-points, further k-points of its own for the field's response): 22 s on 16 vCPUs (AMD EPYC).", "Together these used 27 vCPU-minutes."]}}